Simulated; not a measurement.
{"formula": "Eu2SnS4", "space_group": "Pbam", "property": "magnetic ground state among collinear orders", "method": {"name": "r²SCAN", "program": "dft", "known_error": "On compounds whose moments are Eu's in our tests, it told rightly whether a magnet has a net moment or is an antiferromagnet in 40 of 65, gave a net moment to 25 of the 51 antiferromagnets, and gave moments to all 6 that have no magnetic order. Its competing phases and elements may have used any of our builds. Put on one zero, their energies agreed within 0.13 meV per atom in nine of ten, but about one magnetic run in fifty ended in another state."}, "notes": ["The moments are spins alone, and a site's is that within a sphere whose radius is about 0.4 of its atom's shortest bond.", "A label such as S2 counts that element's sites, in the structure's order.", "The values with spin–orbit coupling rest on a further run, with no atom moved and the spins started along c. All the others leave it out.", "r²SCAN can make the volume of a compound of divalent Eu 5% too small.", "r²SCAN can choose the wrong magnetic order in a metal."], "caution": "Some of these results are doubtful; see the notes after them.", "structure": {"cell": {"a": 7.214, "b": 11.553, "c": 4.076}, "sites": [["Eu", "4g", 0.09, 0.3179, 0], ["Sn", "2b", 0, 0, 0.5], ["S", "4g", 0.2327, 0.053, 0], ["S", "4h", 0.1283, 0.7951, 0.5]], "relaxed_in": "r²SCAN", "starting_structure": "a calculated one from the Alexandria database"}, "values": {"magnetic_order": "antiferromagnetic", "kind_of_order_is_decided_in_this_method": true, "net_moment_μB_per_formula_unit": 0.0, "site_moments_μB": {"Eu": [6.68, -6.68], "S2": [0.06, -0.06]}, "with_spin_orbit": {"sizes_of_spin_moments_μB": {"Eu": 6.64}}, "without_it_on_the_same_k_points": {"sizes_of_spin_moments_μB": {"Eu": 6.68}}, "list_of_orders": [{"order": "the ground state's order (spins opposed in none of the Eu–Eu pairs at 3.93 Å, none at 4.08 Å, all at 4.40 Å, none at 5.66 Å and all at 6.22 Å)", "energy_meV_per_magnetic_atom": -7.1}, {"order": "parallel spins", "energy_meV_per_magnetic_atom": 0}, {"order": "spins opposed in none of the Eu–Eu pairs at 3.93 Å, all at 4.08 Å, none at 4.40 Å, all at 5.66 Å and none at 6.22 Å", "energy_meV_per_magnetic_atom": 1.7}, {"order": "spins opposed in half of the Eu–Eu pairs at 3.93 Å, none at 4.08 Å, half at 4.40 Å, half at 5.66 Å and half at 6.22 Å", "energy_meV_per_magnetic_atom": 1.7}, {"order": "spins opposed in none of the Eu–Eu pairs at 3.93 Å, all at 4.08 Å, all at 4.40 Å, all at 5.66 Å and all at 6.22 Å", "energy_meV_per_magnetic_atom": 3.2}]}, "ground_state": {"method": "r²SCAN", "program": "dft", "energy_above_hull_meV_per_atom": 11}, "notes_on_the_results": {"notes": ["By their coarse meshes of k-points, the list's energies can be several meV off.", "Learned potentials relaxed some other structures of this formula and put them higher, and DFT didn't calculate them, so one may still be lower.", "Spins are parallel out to 4.08 Å, and opposed in all of the Eu–Eu pairs at 4.40 Å and in none at 5.66 Å. The spins form alternating (100) layers, 1.3 to 2.3 Å apart. The pairs that S bridges at over 140° are Eu–S–Eu at 5.66 Å (157°), all parallel; and Eu–S–Eu at 6.22 Å (173°), all opposed.", "This is the lowest state found from 13 collinear starts. The list's distances and energies, per Eu, are from rougher runs with fewer k-points, on the structure relaxed from parallel spins. With the full k-points, and relaxed only where that promised a gain, this state lies 8.4 meV per Eu below parallel spins. Relaxing this order promised next to no gain, so its structure is the one to which the parallel start relaxed. The list leaves out further states, from +2.0 up.", "r²SCAN puts europium's filled 4f states too high, which often closes a gap. In that functional the crystal's electrons nearly fill whole bands, so the real one may well be a semiconductor.", "Spin–orbit coupling takes the ground state's density of states at the Fermi level from 0.65 to 1.25 per eV per atom. So large a change may come from a sharp peak, and is then unreliable."]}}